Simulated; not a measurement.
{"formula": "Mg5GaSn6", "space_group": "Cmmm", "property": "Mössbauer parameters", "of": {"nucleus": "119Sn"}, "method": {"name": "r²SCAN", "program": "dft", "known_error": "In our tests its isomer shifts missed 27 measured ones by 0.12 mm/s on average, and its splittings were typically a quarter off, and too large for tin(II)."}, "notes": ["The parameters are for atoms at rest. Velocities are for the γ ray of 23.87 keV. The splitting has the sign of eQVzz, for the excited level's tabulated quadrupole moment Q of −132 mb (Stone, IAEA, INDC(NDS)-0833, 2021). A site's number counts its element's sites in the structure's order.", "The isomer shift is against CaSnO₃ or SnO₂, from the density at the nucleus by a straight line that is fitted to the measured shifts of 27 sites. How well it ranks similar crystals hasn't been tested.", "Spin–orbit coupling is left out, which can move the gradients at and beside Sn. In our tests it moved some heavy elements' by next to nothing, and Bi's in Bi₂Se₃ by over half.", "The remaining notes are on the crystal's structure and ground state.", "r²SCAN puts grey tin, the reference for Sn, about 0.1 eV per atom too far below white tin, the metal (against the real difference in Mehl et al., arXiv:2010.07168). So a metal's formation energy can be about 0.1 eV too high for each Sn atom, as our fit to measured intermetallics also finds, with a wide scatter. That changes its energy above the hull only where elemental Sn is a competing phase."], "values": {"sites": {"Sn1": {"isomer_shift_mm_per_s": 2.51, "quadrupole_splitting_mm_per_s": 0.77, "Vzz_1e21_V_per_m2": -8.8, "asymmetry": 0.62, "Vzz_axis": "along c"}, "Sn2": {"isomer_shift_mm_per_s": 2.48, "quadrupole_splitting_mm_per_s": 0.8, "Vzz_1e21_V_per_m2": -9.54, "asymmetry": 0.23, "Vzz_axis": "at 53° to its shortest bond (to Mg)"}}, "mean_isomer_shift_mm_per_s": 2.49}, "structure": {"cell": {"a": 4.666, "b": 13.868, "c": 8.669}, "sites": [["Mg", "2a", 0, 0, 0], ["Mg", "4i", 0, 0.3321, 0], ["Mg", "4j", 0, 0.3394, 0.5], ["Ga", "2d", 0, 0, 0.5], ["Sn", "4l", 0, 0.5, 0.244], ["Sn", "8n", 0, 0.1668, 0.2495]], "relaxed_in": "r²SCAN", "starting_structure": "a calculated one from the Alexandria database"}, "ground_state": {"method": "r²SCAN", "program": "dft", "energy_above_hull_meV_per_atom": 139, "magnetic_order": "none"}, "notes_on_the_results": {"notes": ["At Sn1, a coarser mesh of k-points changes the quadrupole splitting by 0.09 mm/s.", "At Sn2, a coarser mesh of k-points changes the quadrupole splitting by 0.09 mm/s.", "By Löwdin's projections, Sn1's valence shell holds 1.69 s and 3.05 p electrons, of which the p orbital along the axis of Vzz holds 1.19 electrons, and the two across it 0.93 each on average; Sn2's valence shell holds 1.71 s and 3.17 p electrons, of which the p orbital along the axis of Vzz holds 1.27 electrons, and the two across it 0.95 each on average. These counts move charge from anions to cations, so they compare only between sites with like neighbours, and to about 0.03 electron. In our tests such counts followed large changes of a gradient, but not always those of about 10%. In a few test crystals an s electron was worth about +3.6 mm/s of shift, and a p electron −0.4."]}, "run_times": {"this_property": ["r²SCAN single point with electric field gradients, 2 runs (12 atoms): 9 s (324 k-points) and 18 s (750 k-points) on 16 vCPUs (AMD EPYC).", "r²SCAN single point (12 atoms, 324 k-points): 17 s on 16 vCPUs (AMD EPYC).", "Together these used 12 vCPU-minutes."]}}